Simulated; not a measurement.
{"series": "Responses to fields and strains: ZrO2 with 1 X on cation sites and 1 Cl on anion sites, in a cell of 32 formula units, stress-free", "what_changes": "the element X", "about": "These values are gathered from the members' own records, and the series may have further members that aren't given here. A pair of members is compared in the methods that have both. The methods disagree on it if two put it in opposite orders, each by more than any stated margin, and it's otherwise too close to tell if one is within that margin. Signs are counted likewise. A percentage is null where the mean size is within the margin. Agreement between methods doesn't show that they're right.", "quantities": [{"quantity": "the polar phase's mean static permittivity", "methods_and_checks": ["DFT, for one domain at 0 K, from structures that the learned potential PET-MAD proposed. Each functional has its own relaxations. Against measurements, the static permittivity of stress-free cells in r²SCAN+rVV10 had errors of −31 to +145% (8 values) in HfO2 and its alloys and −11 to +27% (6 values) in ZrO2 and its alloys."], "members": [{"member": "Al", "r²SCAN+rVV10": 25.4, "r²SCAN": 26.3, "PBEsol": 26.7, "LDA": 24.9, "HSE06": 25.3}, {"member": "Sc", "r²SCAN+rVV10": 25.3, "r²SCAN": 26.3, "PBEsol": 26.6, "LDA": 24.7, "HSE06": 25.2}, {"member": "Y", "r²SCAN+rVV10": 25.1, "r²SCAN": 26.0, "PBEsol": 26.5, "LDA": 24.6, "HSE06": 25.0}, {"member": "La", "r²SCAN+rVV10": 25.7, "r²SCAN": 26.6, "PBEsol": 27.0, "LDA": 25.1, "HSE06": 25.6}], "agreement": {"margin": 0.3, "all methods": {"on_each_member's_sign": {"agree": 4, "disagree": 0}, "on_each_pair's_order": {"agree": 1, "disagree": 0, "too_close_to_tell": 5}}, "r²SCAN against r²SCAN+rVV10": {"on_each_member's_sign": {"agree": 4, "disagree": 0}, "on_each_pair's_order": {"agree": 1, "disagree": 0, "too_close_to_tell": 5}, "mean_difference": 0.925, "mean_absolute_difference_as_percent_of_the_mean_size": 3.6, "mean_absolute_difference_in_changes_between_members_as_percent_of_their_mean_size": 15.8}, "PBEsol against r²SCAN+rVV10": {"on_each_member's_sign": {"agree": 4, "disagree": 0}, "on_each_pair's_order": {"agree": 2, "disagree": 0, "too_close_to_tell": 4}, "mean_difference": 1.33, "mean_absolute_difference_as_percent_of_the_mean_size": 5.2, "mean_absolute_difference_in_changes_between_members_as_percent_of_their_mean_size": 15.8}, "LDA against r²SCAN+rVV10": {"on_each_member's_sign": {"agree": 4, "disagree": 0}, "on_each_pair's_order": {"agree": 2, "disagree": 0, "too_close_to_tell": 4}, "mean_difference": -0.55, "mean_absolute_difference_as_percent_of_the_mean_size": 2.2, "mean_absolute_difference_in_changes_between_members_as_percent_of_their_mean_size": 21.1}, "HSE06 against r²SCAN+rVV10": {"on_each_member's_sign": {"agree": 4, "disagree": 0}, "on_each_pair's_order": {"agree": 2, "disagree": 0, "too_close_to_tell": 4}, "mean_difference": -0.1, "mean_absolute_difference_as_percent_of_the_mean_size": 0.4, "mean_absolute_difference_in_changes_between_members_as_percent_of_their_mean_size": 0.0}}}, {"quantity": "the polar phase's e33, in C/m²", "methods_and_checks": ["DFT, for one domain at 0 K, from structures that the learned potential PET-MAD proposed. Each functional has its own relaxations. Signs are for an axis along the polarisation, as counted from the fluorite structure. This quantity wasn't checked against measurements in HfO2 or ZrO2."], "members": [{"member": "Al", "r²SCAN+rVV10": -1.82, "r²SCAN": -1.68, "PBEsol": -1.74, "LDA": -1.93, "HSE06": -1.64}, {"member": "Sc", "r²SCAN+rVV10": -1.73, "r²SCAN": -1.6, "PBEsol": -1.64, "LDA": -1.84, "HSE06": -1.58}, {"member": "Y", "r²SCAN+rVV10": -1.69, "r²SCAN": -1.54, "PBEsol": -1.59, "LDA": -1.8, "HSE06": -1.5}, {"member": "La", "r²SCAN+rVV10": -1.64, "r²SCAN": -1.49, "PBEsol": -1.56, "LDA": -1.76, "HSE06": -1.46}], "agreement": {"margin": 0.015, "all methods": {"on_each_member's_sign": {"agree": 4, "disagree": 0}, "on_each_pair's_order": {"agree": 6, "disagree": 0}}, "r²SCAN against r²SCAN+rVV10": {"on_each_member's_sign": {"agree": 4, "disagree": 0}, "on_each_pair's_order": {"agree": 6, "disagree": 0}, "mean_difference": 0.142, "mean_absolute_difference_as_percent_of_the_mean_size": 8.3, "mean_absolute_difference_in_changes_between_members_as_percent_of_their_mean_size": 12.1}, "PBEsol against r²SCAN+rVV10": {"on_each_member's_sign": {"agree": 4, "disagree": 0}, "on_each_pair's_order": {"agree": 6, "disagree": 0}, "mean_difference": 0.0875, "mean_absolute_difference_as_percent_of_the_mean_size": 5.1, "mean_absolute_difference_in_changes_between_members_as_percent_of_their_mean_size": 12.1}, "LDA against r²SCAN+rVV10": {"on_each_member's_sign": {"agree": 4, "disagree": 0}, "on_each_pair's_order": {"agree": 6, "disagree": 0}, "mean_difference": -0.113, "mean_absolute_difference_as_percent_of_the_mean_size": 6.5, "mean_absolute_difference_in_changes_between_members_as_percent_of_their_mean_size": 5.2}, "HSE06 against r²SCAN+rVV10": {"on_each_member's_sign": {"agree": 4, "disagree": 0}, "on_each_pair's_order": {"agree": 6, "disagree": 0}, "mean_difference": 0.175, "mean_absolute_difference_as_percent_of_the_mean_size": 10.2, "mean_absolute_difference_in_changes_between_members_as_percent_of_their_mean_size": 20.7}}}, {"quantity": "the polar phase's d33 with its plane clamped, in pm/V", "methods_and_checks": ["DFT, for one domain at 0 K, from structures that the learned potential PET-MAD proposed. Each functional has its own relaxations. Signs are for an axis along the polarisation, as counted from the fluorite structure. This quantity wasn't checked against measurements in HfO2 or ZrO2."], "members": [{"member": "Al", "r²SCAN+rVV10": -4.97, "r²SCAN": -4.56, "PBEsol": -4.9, "LDA": -5.27, "HSE06": -4.32}, {"member": "Sc", "r²SCAN+rVV10": -4.83, "r²SCAN": -4.42, "PBEsol": -4.71, "LDA": -5.14, "HSE06": -4.19}, {"member": "Y", "r²SCAN+rVV10": -4.73, "r²SCAN": -4.27, "PBEsol": -4.61, "LDA": -5.06, "HSE06": -3.98}, {"member": "La", "r²SCAN+rVV10": -4.64, "r²SCAN": -4.19, "PBEsol": -4.55, "LDA": -5.02, "HSE06": -3.94}], "agreement": {"margin": 0.05, "all methods": {"on_each_member's_sign": {"agree": 4, "disagree": 0}, "on_each_pair's_order": {"agree": 5, "disagree": 0, "too_close_to_tell": 1}}, "r²SCAN against r²SCAN+rVV10": {"on_each_member's_sign": {"agree": 4, "disagree": 0}, "on_each_pair's_order": {"agree": 6, "disagree": 0}, "mean_difference": 0.433, "mean_absolute_difference_as_percent_of_the_mean_size": 9.0, "mean_absolute_difference_in_changes_between_members_as_percent_of_their_mean_size": 17.4}, "PBEsol against r²SCAN+rVV10": {"on_each_member's_sign": {"agree": 4, "disagree": 0}, "on_each_pair's_order": {"agree": 6, "disagree": 0}, "mean_difference": 0.1, "mean_absolute_difference_as_percent_of_the_mean_size": 2.1, "mean_absolute_difference_in_changes_between_members_as_percent_of_their_mean_size": 16.5}, "LDA against r²SCAN+rVV10": {"on_each_member's_sign": {"agree": 4, "disagree": 0}, "on_each_pair's_order": {"agree": 5, "disagree": 0, "too_close_to_tell": 1}, "mean_difference": -0.33, "mean_absolute_difference_as_percent_of_the_mean_size": 6.9, "mean_absolute_difference_in_changes_between_members_as_percent_of_their_mean_size": 23.9}, "HSE06 against r²SCAN+rVV10": {"on_each_member's_sign": {"agree": 4, "disagree": 0}, "on_each_pair's_order": {"agree": 5, "disagree": 0, "too_close_to_tell": 1}, "mean_difference": 0.685, "mean_absolute_difference_as_percent_of_the_mean_size": 14.3, "mean_absolute_difference_in_changes_between_members_as_percent_of_their_mean_size": 34.9}}}, {"quantity": "the tetragonal phase's mean static permittivity", "methods_and_checks": ["DFT, for one domain at 0 K, from structures that the learned potential PET-MAD proposed. Each functional has its own relaxations. Against measurements, the static permittivity of stress-free cells in r²SCAN+rVV10 had errors of −31 to +145% (8 values) in HfO2 and its alloys and −11 to +27% (6 values) in ZrO2 and its alloys."], "members": [{"member": "Al", "r²SCAN+rVV10": 47.9, "r²SCAN": 56.1, "PBEsol": 50.8, "LDA": 38.5, "HSE06": 53.0}, {"member": "Sc", "note": "In r²SCAN and HSE06 the tetragonal cell has distorted with the cell's own period, and only 45 to 58% of the Hf and Zr that could have eight bonds keep them. That can halve its permittivity. The other methods are in a less distorted form. The tetragonal phase's atoms moved further after its cell was relaxed, which leaves a stress of 1.5 GPa in r²SCAN.", "r²SCAN+rVV10": 62.6, "r²SCAN": 35.8, "PBEsol": 77.3, "LDA": 47.5, "HSE06": 27.8}, {"member": "Y", "note": "In r²SCAN+rVV10, r²SCAN, PBEsol and HSE06 the tetragonal cell has distorted with the cell's own period, and only 45 to 71% of the Hf and Zr that could have eight bonds keep them. That can halve its permittivity. The other methods are in a less distorted form. In r²SCAN+rVV10 the tetragonal cell would deform if it were wholly free, so its permittivity is only that of a held cell. The other methods weren't tested for that.", "PBEsol": 53.0, "LDA": 44.9, "HSE06": 40.8}, {"member": "La", "note": "In every method the tetragonal cell has distorted with the cell's own period, and only 19 to 77% of the Hf and Zr that could have eight bonds keep them. That can halve its permittivity.", "r²SCAN+rVV10": 50.6, "r²SCAN": 43.1, "PBEsol": 49.5, "LDA": 42.7, "HSE06": 27.8}]}, {"quantity": "the monoclinic phase's mean static permittivity", "methods_and_checks": ["DFT, for one domain at 0 K, from structures that the learned potential PET-MAD proposed. Each functional has its own relaxations. Against measurements, the static permittivity of stress-free cells in r²SCAN+rVV10 had errors of −31 to +145% (8 values) in HfO2 and its alloys and −11 to +27% (6 values) in ZrO2 and its alloys."], "members": [{"member": "Al", "r²SCAN+rVV10": 19.6, "r²SCAN": 19.9, "PBEsol": 20.4, "LDA": 19.3, "HSE06": 19.2}, {"member": "Sc", "r²SCAN+rVV10": 20.2, "r²SCAN": 20.6, "PBEsol": 21.1, "LDA": 19.9, "HSE06": 19.7}, {"member": "Y", "r²SCAN+rVV10": 20.1, "r²SCAN": 20.5, "PBEsol": 21.0, "LDA": 19.8, "HSE06": 19.7}, {"member": "La", "r²SCAN+rVV10": 20.6, "r²SCAN": 21.0, "PBEsol": 21.5, "LDA": 20.2, "HSE06": 20.1}], "agreement": {"margin": 0.2, "all methods": {"on_each_member's_sign": {"agree": 4, "disagree": 0}, "on_each_pair's_order": {"agree": 5, "disagree": 0, "too_close_to_tell": 1}}, "r²SCAN against r²SCAN+rVV10": {"on_each_member's_sign": {"agree": 4, "disagree": 0}, "on_each_pair's_order": {"agree": 5, "disagree": 0, "too_close_to_tell": 1}, "mean_difference": 0.375, "mean_absolute_difference_as_percent_of_the_mean_size": 1.9, "mean_absolute_difference_in_changes_between_members_as_percent_of_their_mean_size": 9.7}, "PBEsol against r²SCAN+rVV10": {"on_each_member's_sign": {"agree": 4, "disagree": 0}, "on_each_pair's_order": {"agree": 5, "disagree": 0, "too_close_to_tell": 1}, "mean_difference": 0.875, "mean_absolute_difference_as_percent_of_the_mean_size": 4.3, "mean_absolute_difference_in_changes_between_members_as_percent_of_their_mean_size": 9.7}, "LDA against r²SCAN+rVV10": {"on_each_member's_sign": {"agree": 4, "disagree": 0}, "on_each_pair's_order": {"agree": 5, "disagree": 0, "too_close_to_tell": 1}, "mean_difference": -0.325, "mean_absolute_difference_as_percent_of_the_mean_size": 1.6, "mean_absolute_difference_in_changes_between_members_as_percent_of_their_mean_size": 9.7}, "HSE06 against r²SCAN+rVV10": {"on_each_member's_sign": {"agree": 4, "disagree": 0}, "on_each_pair's_order": {"agree": 5, "disagree": 0, "too_close_to_tell": 1}, "mean_difference": -0.45, "mean_absolute_difference_as_percent_of_the_mean_size": 2.2, "mean_absolute_difference_in_changes_between_members_as_percent_of_their_mean_size": 12.9}}}]}